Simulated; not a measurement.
{"formula": "HfNF", "space_group": "P2_1/c", "property": "quasiparticle band gap", "method": {"name": "G₀W₀ from r²SCAN, without phonons or spin–orbit coupling, but for the values that name the coupling", "program": "dft", "known_error": "We have no test on such halides, and in our tests on 47 oxides of early transition metals G₀W₀ from r²SCAN was 0.3 eV wider than the measured band gaps on average, and 1.2 above the edges of absorption."}, "notes": ["For the gap with spin–orbit coupling, each band edge is moved as the coupling moves it in r²SCAN.", "Excitons absorb light below this gap: in our calculations on halides by 0.1 eV in a network with a narrow gap, as in PbI₂, and by 0.5 to 2.3 eV where the gap is wide or the complexes are separate, as in NaCl, LiF and Cs₂TiBr₆.", "The DFT code gives the quasiparticle levels, and our own scripts extrapolate them in plane waves and k-points and interpolate them onto a denser mesh of k-points.", "Coordinates of k are in the reciprocal axes of the conventional cell."], "structure": {"cell": {"a": 5.315, "b": 5.29, "c": 5.367, "beta": 99.92}, "sites": [["Hf", "4e", 0.1781, 0.0198, 0.2843], ["N", "4e", 0.0378, 0.747, 0.5086], ["F", "4e", 0.4518, 0.1658, 0.6632]], "relaxed_in": "r²SCAN", "starting_structure": "a calculated one, made by putting other elements into a structure from the Materials Project or the Crystallography Open Database and relaxing it with the learned potential PET-OMat"}, "values": {"band_gap_eV": 4.02, "gap_type": "indirect", "valence_top_at": "near k = (0, 0.44, 0)", "conduction_bottom_at": "Γ", "least_direct_gap_eV": 4.49, "least_direct_gap_at": "Γ", "numerical_error_eV": 0.07, "quasiparticle_weight_at_valence_top": 0.78, "quasiparticle_weight_at_conduction_bottom": 0.82, "gap_between_the_same_states_in_r²SCAN_eV": 2.92, "gap_between_the_same_states_with_bare_exchange_eV": 10.9, "band_gap_with_spin_orbit_eV": 4.02, "least_direct_gap_with_spin_orbit_eV": 4.47}, "ground_state": {"method": "r²SCAN", "program": "dft", "energy_above_hull_meV_per_atom": 0, "band_gap_eV": 2.92, "band_gap_with_spin_orbit_eV": 2.92, "magnetic_order": "none"}, "notes_on_the_results": {"notes": ["On 48 k-points, with the screening and the empty bands cut off at 100 eV, G₀W₀'s gap is an unconverged 3.68 eV. Extrapolating the mesh, from 16 and 48 points, changes that by −0.03 eV. Extrapolating the basis, by runs with harder PAW files and cutoffs of up to 260 eV on a coarser mesh, and by a remainder that is fitted to higher cutoffs in small cells, changes it by +0.36 eV. An edge lies between the mesh's points, where the correction is interpolated. The numerical error is about ±0.07 eV, mostly from the basis.", "Spin–orbit coupling changes r²SCAN's gap by under 0.02 eV."]}, "run_times": {"this_property": ["G₀W₀@r²SCAN quasiparticle energies with their ground state, 4 runs (12 atoms): from 28 s (6 k-points, 414 bands, 100 eV screening cutoff) to 1.9 min (6 k-points, 791 bands, 165 eV screening cutoff) on 4 vCPUs (Intel Xeon), summing to 3.8 min.", "G₀W₀@r²SCAN quasiparticle energies with their ground state, 2 runs (12 atoms): 31 s (6 k-points, 1,491 bands, 260 eV screening cutoff) and 65 s (48 k-points, 414 bands, 100 eV screening cutoff) on 16 vCPUs.", "r²SCAN single point with band energies, 2 runs (12 atoms, 72 k-points): 19 s (bands at 1 k-point) and 22 s (bands at 15 k-points) on 4 vCPUs (Intel Xeon).", "r²SCAN+SOC single point with band energies (12 atoms, 72 k-points, with a search for the band edges over many further k-points): 12 s on 16 vCPUs (AMD EPYC).", "Together these used 47 vCPU-minutes."]}}